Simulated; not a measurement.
{"formula": "EuHfS3", "space_group": "Pnma", "property": "effective masses", "method": {"name": "r²SCAN without spin–orbit coupling or phonons, as the bare bands' conductivity masses, averaged over each edge's carriers at 300 K", "program": "The DFT code and BoltzTraP2 26.3.1", "known_error": "We have no test on magnets or on bands as narrow as its holes', whose masses depend strongly on the functional, and whose real carriers often hop as small polarons."}, "notes": ["A carrier's mass is the harmonic mean over directions.", "The distance to the next band is the least at one k-point, among the states within 0.1 eV of the edge.", "The moments are held in their order, which a real crystal may have lost at 300 K. Another order, even of nearly the same energy, can halve or double a heavy mass.", "Values are capped at 50 mₑ. A heavier mass is only rough, and the interpolation's noise can make it far too light.", "r²SCAN puts europium's filled 4f states too high, so the holes here may be theirs where a real crystal's aren't.", "Coordinates of k are in the reciprocal axes of the conventional cell.", "The remaining notes are on the crystal's structure and ground state.", "r²SCAN can make the volume of a compound of divalent Eu 5% too small.", "r²SCAN puts europium's filled 4f states too high, so the real gap may be much wider than r²SCAN's.", "With spin–orbit coupling a gap in r²SCAN is usually too narrow, so it needn't be nearer the real one than the gap without.", "r²SCAN can choose the wrong magnetic order, or give one to a crystal that really has none."], "caution": "Some of these results are doubtful; see the notes after them.", "values": {"electron_mass_mₑ": 0.62, "electron_masses_by_direction_mₑ": {"along b": 0.49, "along a": 0.66, "along c": 0.79}, "electron_density_of_states_mass_mₑ": 0.66, "effective_density_of_conduction_states_at_300_K_per_cm3": 1.3e+19, "conduction_bottom_at": "Γ", "distance_to_the_next_conduction_band_of_its_spin_eV": 0.04, "hole_mass_mₑ": "over 50", "hole_masses_by_direction_mₑ": {"along a": "over 50", "along c": "over 50", "along b": "over 50"}, "hole_density_of_states_mass_mₑ": 37, "effective_density_of_valence_states_at_300_K_per_cm3": 5.6e+21, "valence_top_at": "zone-boundary point k = (0, 0.5, 0)", "distance_to_the_next_valence_band_of_its_spin_eV": 0.0}, "structure": {"cell": {"a": 7.09, "b": 9.639, "c": 6.607}, "sites": [["Eu", "4c", 0.0901, 0.25, 0.469], ["Hf", "4a", 0, 0, 0], ["S", "4c", 0.4768, 0.25, 0.6089], ["S", "8d", 0.1933, 0.5543, 0.6859]], "relaxed_in": "r²SCAN", "starting_structure": "a calculated one from the Materials Project"}, "ground_state": {"method": "r²SCAN", "program": "dft", "energy_above_hull_meV_per_atom": 0, "magnetic_order": "antiferromagnetic"}, "notes_on_the_results": {"notes": ["Spin–orbit coupling, which is left out, takes much of r²SCAN's gap, so the real masses may be far from these, and even several times lighter.", "The valence band comes within 0.02 eV of its top at Γ too.", "Holes, whose edge lies at the zone-boundary point k = (0, 0.5, 0): 61 mₑ along a, 170 along c and 390 along b, with a harmonic mean of 120. Their band comes within 0.02 eV of that edge at Γ, where the gap counts as direct. Their density-of-states mass, with all bands and valleys, is 36.7 mₑ. At the edge's own wavevector, the next band of its spin lies 0.04 eV lower. Among the states within 0.1 eV of the edge, that vertical distance falls to zero.", "The gap of these bands, 0.15 eV, is well under HSE06's, 1.22, so their edges may be other states than the real ones, or have other shapes."]}, "run_times": {"this_property": ["r²SCAN single point with band energies, 6 runs (20 atoms, 96 k-points, spin-polarised): from 1.7 min (bands at 30 k-points) to 3.0 min (bands at 250 k-points) on 16 vCPUs (AMD EPYC), summing to 16 min.", "BoltzTraP2, band interpolation and Boltzmann transport (20 atoms, 36 bands, 543 irreducible k-points): 14 s on 4 vCPUs (AMD EPYC).", "Together these used 4.2 vCPU-hours."]}}